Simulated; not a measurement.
{"formula": "TiC", "space_group": "Fm-3m", "property": "the elastic constants, and the bulk, shear and Young's moduli, in HSE06+D3", "method": {"name": "small strains in HSE06, starting from the crystal as relaxed in HSE06+D3", "program": "dft", "run_in": "HSE06+D3", "as_run": ["The DFT code strained the relaxed crystal in HSE06+D3. Its stresses are corrected for a coarse k-mesh by runs of r²SCAN+rVV10. r²SCAN has next to no gap there, so that correction is rough."], "in_general": "The crystal is relaxed in HSE06, with D3 dispersion if its ground state is in HSE06+D3 or has layers, chains or molecules, and strained slightly along each independent direction, in its magnetic order. Each cell's atoms are relaxed on a coarse k-mesh, and r²SCAN's change of stress on a fine one corrects for that, except in magnetic, correlated or nearly gapless insulators. The moduli are Hill's means at 0 K. The DFT code relaxes the crystal and each strained cell's atoms, and gives the stresses. Our own scripts combine them and fit the constants."}, "caution": "Some of these results are doubtful; see the notes after them.", "structure": {"cell": {"a": 4.255}, "sites": [["Ti", "4a", 0, 0, 0], ["C", "4b", 0.5, 0.5, 0.5]], "relaxed_in": "HSE06+D3", "starting_structure": "a measured one from the Crystallography Open Database"}, "values": {"bulk_modulus_in_HSE06+D3_in_GPa": 296, "shear_modulus_in_HSE06+D3_in_GPa": 225, "Young's_modulus_in_HSE06+D3_in_GPa": 538}, "notes_on_the_results": {"notes": ["The DFT code strained the relaxed crystal in HSE06+D3. Its stresses are corrected for a coarse k-mesh by runs of r²SCAN+rVV10. r²SCAN has next to no gap there, so that correction is rough.", "Elastic constants in GPa (atoms relaxed under strains of about 2%): C₁₁ = 623, C₁₂ = 133, C₄₄ = 212.", "A polycrystal, by Hill's mean: bulk modulus 296 GPa, shear modulus 225 GPa, Young's modulus 538 GPa, Poisson's ratio 0.20.", "With 3,375 k-points on the coarse mesh in place of 2,197, the bulk and shear moduli are 296 and 224 GPa, and single strains' stiffnesses move by up to 1%.", "Held at the hybrid's lattice and not its own, and with its atoms relaxed, r²SCAN+rVV10 gives a bulk modulus of 319 GPa and a shear modulus of 218 GPa."], "on_the_method": {"caveats": ["With 3,375 k-points on the coarse mesh in place of 2,197, the bulk and shear moduli are 296 and 224 GPa, and single strains' stiffnesses move by up to 1%."]}}, "run_times": {"this_calculation": ["r²SCAN+rVV10 relaxation in a fixed cell for the elastic constants (2 atoms, 27×27×27 k-mesh, 1 step): 4 s on 4 vCPUs (AMD EPYC).", "r²SCAN+rVV10 relaxation in a fixed cell for the elastic constants, 2 runs (2 atoms, 27×27×27 k-mesh, 1 step): 6 to 10 s each on 16 vCPUs.", "HSE06+D3 relaxation in a fixed cell for the elastic constants, 2 runs (2 atoms, 13×13×13 k-mesh, 1 step): 40 to 42 s each on 16 vCPUs (AMD EPYC).", "r²SCAN+rVV10 single point for the elastic constants, 6 runs (2 atoms): from 2 s (13×13×13 k-mesh) to 9 s (27×27×27 k-mesh) on 4 vCPUs, summing to 27 s.", "HSE06+D3 single point for the elastic constants, 2 runs (2 atoms, 15×15×15 k-mesh): 1.8 to 3.1 min each on 16 vCPUs.", "Together these used 1.8 vCPU-hours."]}}